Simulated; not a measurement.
{"formula": "ScMg2CSb", "space_group": "P4/mmm", "property": "orbital make-up of the electronic states", "method": {"name": "r²SCAN, with Löwdin's projections of the states", "program": "our DFT code", "known_error": "In our tests on 61 crystals, our DFT code and VASP agreed within 0.05 eV on a centre and 1 point on a share nine times in ten, but another choice of orbitals often changes a share by 10 to 60% of itself, and typically moves a centre by 0.1 eV, or by 0.3 for an early metal's d and 0.7 for a metal's p."}, "notes": ["Our DFT code projects the states on free atoms' orbitals, made orthogonal by Löwdin's method, and our own script averages over energy, so counts and shares are approximate.", "A shell's centre is the mean energy of the middle 80% of its filled states, over all its element's atoms, and its marks are the means around their 10% and 90% points. Its count includes its share of the bonds, so a formally empty shell has one too.", "Energies are from the Fermi level, and states are counted down to −17 eV. A shell may have gaps between its marks, so its centre is a mean and needn't be a level. Weight in a distant band can pull a mark far out, and the centre too.", "Densities of states are of both spins, and are converged to about 5%, except beside narrow peaks and in dips. Those at the Fermi level are averaged over about 0.1 eV, so beside a steep edge they take in its tail.", "The rest of the states lies in shells that aren't named, such as most elements' outer s, or in no orbital, as between the atoms. Most metals' empty p shells aren't projected on, so their neighbours' counts and shares take in part of that weight.", "The d shell of Sc is wide enough to take in part of the neighbours' states, so its weight in the filled states and at the Fermi level can be too high.", "These states are calculated without spin–orbit coupling, which would split Sb 5p."], "values": {"filled_shells": {"Sc 3d": {"electrons_per_atom": 1.9, "centre_eV": -2.67, "lower_mark_eV": null, "upper_mark_eV": -0.9}, "C 2p": {"electrons_per_atom": 4.1, "centre_eV": -2.23, "lower_mark_eV": -4.4, "upper_mark_eV": -0.8}, "Sb 5s": {"electrons_per_atom": 1.7, "centre_eV": -9.73, "lower_mark_eV": -10.6, "upper_mark_eV": -7.3}, "Sb 5p": {"electrons_per_atom": 4.5, "centre_eV": -3.0, "lower_mark_eV": -4.8, "upper_mark_eV": -1.0}}, "states_at_the_fermi_level_per_eV_per_atom": 0.097, "mean_states_per_eV_per_atom_in_ranges_from_the_fermi_level": {"−1.5 to 0 eV": 0.36, "−0.3 to 0 eV": 0.1, "0 to 0.3 eV": 0.085, "0 to 1.5 eV": 0.19}, "shares_at_the_fermi_level_percent": {"Sc 3d": 33, "C 2p": 30, "Sb 5p": 25, "Sb 5s": 1, "the rest": 11}, "states_at_the_fermi_level_per_eV_per_atom_of_its_element": {"Sc 3d": 0.16, "C 2p": 0.14, "Sb 5s": 0.003, "Sb 5p": 0.12}}, "structure": {"cell": {"a": 4.393, "c": 4.589}, "sites": [["Sc", "1a", 0, 0, 0], ["Mg", "2e", 0, 0.5, 0.5], ["C", "1b", 0, 0, 0.5], ["Sb", "1c", 0.5, 0.5, 0]], "relaxed_in": "r²SCAN", "starting_structure": "a calculated one from the Alexandria database"}, "ground_state": {"method": "r²SCAN", "program": "our DFT code", "energy_above_hull_meV_per_atom": 0, "magnetic_order": "none"}, "notes_on_the_results": {"notes": ["Part of Sc 3d lies far down, among the s bands, which pull its lower mark down to −7.4 eV, so that isn't given as a value.", "Within 1.5 eV of the Fermi level the density of states, per eV and atom and averaged over about 0.1 eV, is highest (0.59) at the upper end of that range. Within 1.5 eV of the Fermi level it is lowest (0.082) at +0.15 eV."]}, "run_times": {"this_property": ["Our DFT code, r²SCAN single point with density of states (5 atoms, 8×8×8 k-mesh, 3,150-point k-mesh for the density of states): 19 s on 4 vCPUs (AMD EPYC)."]}}